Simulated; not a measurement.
{"formula": "Tl2UPuO6", "space_group": "Fm-3m", "property": "magnetic ground state among collinear orders", "method": {"name": "r²SCAN", "program": "dft", "known_error": "On compounds of Ce, Yb and the actinides in our tests, it told rightly whether a magnet has a net moment or is an antiferromagnet in 29 of 41, and gave moments to 30 of 43 that have no magnetic order."}, "notes": ["The moments are spins alone, and a site's is that within a sphere whose radius is about 0.4 of its atom's shortest bond.", "The values with spin–orbit coupling rest on a further run, with no atom moved and the spins started along c. All the others leave it out. A small change in an actinide's spin doesn't show that the coupling matters little.", "A partly filled 5f shell has several states in r²SCAN, and a calculation can end in one that is up to 0.1 eV per atom above the lowest, with another gap and another ranking of the magnetic orders.", "The moments on plutonium are the spins alone, without the orbital moment, which opposes the spin and is usually as large or larger. The real moments on plutonium, and their order, may be quite different, or they may vanish.", "r²SCAN puts the filled 5f levels of plutonium too high and the empty ones too low, so the real gap may be much wider than r²SCAN's, as it was by 1.5 to 2 eV in our tests of three dioxides.", "The ground state's two gaps alone don't show whether spin–orbit coupling has inverted the bands.", "With spin–orbit coupling a gap in r²SCAN is usually too narrow, unless the bands are inverted, so it needn't be nearer the real one than the gap without."], "caution": "Some of these results are doubtful; see the notes after them.", "structure": {"cell": {"a": 8.663}, "sites": [["Tl", "8c", 0.25, 0.25, 0.25], ["U", "4a", 0, 0, 0], ["Pu", "4b", 0.5, 0.5, 0.5], ["O", "24e", 0.2417, 0, 0]], "relaxed_in": "r²SCAN", "starting_structure": "a calculated one from the Alexandria database"}, "values": {"magnetic_order": "ferromagnetic", "kind_of_order_is_decided_in_this_method": true, "net_moment_μB_per_formula_unit": 4.0, "magnetisation_T": 0.29, "site_moments_μB": {"U": 0.05, "Pu": 3.55}, "with_spin_orbit": {"sizes_of_spin_moments_μB": {"Pu": 3.36}, "net_spin_moment_μB_per_formula_unit": 3.82}, "without_it_on_the_same_k_points": {"sizes_of_spin_moments_μB": {"Pu": 3.55}, "net_spin_moment_μB_per_formula_unit": 4.0}, "list_of_orders_from_another_structure_or_filling": [{"order": "parallel spins", "energy_meV_per_magnetic_atom": 0}, {"order": "spins opposed in 2/3 of the Pu–Pu pairs at 6.11 Å", "energy_meV_per_magnetic_atom": 3.4}, {"order": "spins opposed in 7/12 of the Pu–Pu pairs at 6.11 Å", "energy_meV_per_magnetic_atom": 3.5}, {"order": "spins opposed in half of the Pu–Pu pairs at 6.11 Å", "energy_meV_per_magnetic_atom": 3.6}]}, "ground_state": {"method": "r²SCAN", "program": "dft", "energy_above_hull_meV_per_atom": 64}, "notes_on_the_results": {"notes": ["By their coarse meshes of k-points, the list's energies can be several meV off.", "The runs in the list of orders had another structure, spin state or filling of the orbitals than the ground state, so their energies don't measure the coupling of its spins.", "This is the lowest state found from four collinear starts. The list's distances and energies, per Pu, are from rougher runs with fewer k-points, on the structure to which parallel spins first relaxed. With the two compared states relaxed and with the full k-points, the best other state (spins opposed in 7/12 of the pairs at 6.11 Å) lies 2.3 meV per Pu higher.", "Parallel spins gain 145 meV per Pu by a distortion that changes the crystal's symmetry, to which an opposed order led, and the comparison allows for that. Much of that gain may come from another filling of the f orbitals, and not from the atoms' moves.", "A distortion to a lower symmetry strains the crystal by up to 0.7% and shifts atoms by up to 0.03 Å, which is averaged out in the structure that is given."]}}